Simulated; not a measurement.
{"formula": "LaNi2In", "space_group": "Pmma", "property": "shifts of the vibrations at Γ with pressure", "method": {"name": "harmonic modes at Γ, from force constants by perturbation theory in r²SCAN, in cells with 2% less and more volume, with the shape and atoms relaxed", "program": "The DFT code, with our own scripts for the modes and their slopes", "known_error": "In our only test on a metal, Sb, the slope was nearly twice the measured one, while in 14 insulators without moments, half of 62 measured slopes, all under 10 cm⁻¹ per GPa, were met within 0.4."}, "notes": ["A Grüneisen parameter is −d ln ν/d ln V, and a slope is that times the frequency over the bulk modulus, both at zero pressure and 0 K.", "Under 50 cm⁻¹ neither a Grüneisen parameter nor a slope counts as a value, since a small error in the forces can change them much.", "In our tests, two codes' Grüneisen parameters differed by up to 0.15 for lines above 170 cm⁻¹, and mostly by up to 0.4 for those from 90 to 150, and none under 90 was compared. For a line near 90 cm⁻¹ that pressure softens fast, they were −5.9 and −4.4.", "In our tests on 20 non-magnetic metals in r²SCAN, 1.5 times the k-points along each axis changed the highest line's Grüneisen parameter by 3% or less in 18, and by 10 and 14% in the other two.", "The k-points can move a metal's low modes far: in our tests a denser mesh raised one by half in one metal, and made a large imaginary one real in another."], "caution": "Some of these results are doubtful; see the notes after them.", "structure": {"cell": {"a": 5.264, "b": 4.108, "c": 7.152}, "sites": [["La", "2e", 0.25, 0, 0.2716], ["Ni", "2b", 0, 0.5, 0], ["Ni", "2e", 0.25, 0, 0.8941], ["In", "2f", 0.25, 0.5, 0.6642]], "relaxed_in": "r²SCAN", "starting_structure": "a calculated one from the Materials Project"}, "values": {"highest_mode_slope_cm-1_per_GPa": 4.4, "highest_mode_gruneisen_parameter": 1.54, "least_gruneisen_parameter_of_modes_from_50_cm-1": 0.7, "modes": [{"frequency_cm-1": 29, "symmetry": "B2g", "allowed_in": "Raman", "gruneisen_parameter": null, "slope_cm-1_per_GPa": null, "kinetic_energy_and_motion": "La 48%, Ni 29%, In 23%"}, {"frequency_cm-1": 62, "symmetry": "B3g", "allowed_in": "Raman", "gruneisen_parameter": 2.5, "slope_cm-1_per_GPa": 1.9, "kinetic_energy_and_motion": "La 85%"}, {"frequency_cm-1": 67, "symmetry": "Ag", "allowed_in": "Raman", "gruneisen_parameter": 0.9, "slope_cm-1_per_GPa": 0.7, "kinetic_energy_and_motion": "In 38%, La 37%, Ni 25%"}, {"frequency_cm-1": 88, "symmetry": "B3u", "allowed_in": "infrared", "gruneisen_parameter": 0.8, "slope_cm-1_per_GPa": 0.9, "kinetic_energy_and_motion": "Ni 68%, In 21%"}, {"frequency_cm-1": 97, "symmetry": "B2u", "allowed_in": "infrared", "gruneisen_parameter": 1.7, "slope_cm-1_per_GPa": 2.1, "kinetic_energy_and_motion": "La 59%, Ni 34%"}, {"frequency_cm-1": 102, "symmetry": "B2g", "allowed_in": "Raman", "gruneisen_parameter": 2.6, "slope_cm-1_per_GPa": 3.3, "kinetic_energy_and_motion": "Ni 53%, In 46%"}, {"frequency_cm-1": 103, "symmetry": "B1u", "allowed_in": "infrared", "gruneisen_parameter": 2.5, "slope_cm-1_per_GPa": 3.1, "kinetic_energy_and_motion": "La 45%, In 37%, Ni 18%"}, {"frequency_cm-1": 111, "symmetry": "B3g", "allowed_in": "Raman", "gruneisen_parameter": 1.4, "slope_cm-1_per_GPa": 1.9, "kinetic_energy_and_motion": "In 72%, La 15%"}, {"frequency_cm-1": 131, "symmetry": "B3u", "allowed_in": "infrared", "gruneisen_parameter": 1.4, "slope_cm-1_per_GPa": 2.2, "kinetic_energy_and_motion": "La 44%, In 43%"}, {"frequency_cm-1": 136, "symmetry": "B1u", "allowed_in": "infrared", "gruneisen_parameter": 1.6, "slope_cm-1_per_GPa": 2.7, "kinetic_energy_and_motion": "Ni 89%"}, {"frequency_cm-1": 138, "symmetry": "B2u", "allowed_in": "infrared", "gruneisen_parameter": 1.5, "slope_cm-1_per_GPa": 2.6, "kinetic_energy_and_motion": "In 56%, Ni 42%"}, {"frequency_cm-1": 141, "symmetry": "B3u", "allowed_in": "infrared", "gruneisen_parameter": 0.7, "slope_cm-1_per_GPa": 1.1, "kinetic_energy_and_motion": "Ni 96%"}, {"frequency_cm-1": 141, "symmetry": "Ag", "allowed_in": "Raman", "gruneisen_parameter": 1.9, "slope_cm-1_per_GPa": 3.3, "kinetic_energy_and_motion": "La 60%, In 35%"}, {"frequency_cm-1": 162, "symmetry": "Ag", "allowed_in": "Raman", "gruneisen_parameter": 1.2, "slope_cm-1_per_GPa": 2.4, "kinetic_energy_and_motion": "Ni 70%, In 28%"}, {"frequency_cm-1": 162, "symmetry": "B2g", "allowed_in": "Raman", "gruneisen_parameter": 1.8, "slope_cm-1_per_GPa": 3.5, "kinetic_energy_and_motion": "La 51%, In 31%, Ni 17%"}, {"frequency_cm-1": 167, "symmetry": "B1u", "allowed_in": "infrared", "gruneisen_parameter": 1.2, "slope_cm-1_per_GPa": 2.5, "kinetic_energy_and_motion": "Ni 72%, In 19%"}, {"frequency_cm-1": 175, "symmetry": "Au", "allowed_in": "neither Raman nor infrared", "gruneisen_parameter": 1.55, "slope_cm-1_per_GPa": 3.4, "kinetic_energy_and_motion": "Ni 100%"}, {"frequency_cm-1": 189, "symmetry": "B3u", "allowed_in": "infrared", "gruneisen_parameter": 1.26, "slope_cm-1_per_GPa": 3.0, "kinetic_energy_and_motion": "Ni 90%"}, {"frequency_cm-1": 203, "symmetry": "B1u", "allowed_in": "infrared", "gruneisen_parameter": 1.77, "slope_cm-1_per_GPa": 4.5, "kinetic_energy_and_motion": "Ni 88%"}, {"frequency_cm-1": 209, "symmetry": "B3g", "allowed_in": "Raman", "gruneisen_parameter": 1.28, "slope_cm-1_per_GPa": 3.3, "kinetic_energy_and_motion": "Ni 85%"}, {"frequency_cm-1": 232, "symmetry": "B2u", "allowed_in": "infrared", "gruneisen_parameter": 1.54, "slope_cm-1_per_GPa": 4.4, "kinetic_energy_and_motion": "Ni 92%"}], "bulk_modulus_GPa": 81, "percent_change_of_axes_for_1_percent_of_volume": {"a": 0.38, "b": 0.21, "c": 0.41}}, "ground_state": {"method": "r²SCAN", "program": "dft", "energy_above_hull_meV_per_atom": 4, "magnetic_order": "none"}, "notes_on_the_results": {"notes": ["If it's really a metal, free electrons largely hide the infrared lines.", "A separate calculation of its harmonic spectrum, by frozen waves, found no imaginary mode at its own wavevectors."]}, "run_times": {"this_property": ["r²SCAN relaxation in a fixed cell, 6 runs (8 atoms, 560 k-points): from 12 s (3 steps) to 21 s (4 steps) on 16 vCPUs (AMD EPYC), summing to 1.8 min.", "r²SCAN DFPT Γ-point phonons with their ground state, 3 runs (8 atoms, 560 k-points): 12 to 15 min each on 16 vCPUs (AMD EPYC), summing to 40 min.", "Together these used 11 vCPU-hours."]}}